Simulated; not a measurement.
{"series": "Capture at the (+3/+2) level of v_O in wurtzite ZnO, alone and with a neighbouring defect", "what_changes": "the neighbour", "about": "These values are gathered from the members' own records, and the series may have further members that aren't given here. A pair of members is compared in the methods that have both. The methods disagree on it if two put it in opposite orders, each by more than any stated margin, and it's otherwise too close to tell if one is within that margin. Signs are counted likewise. A percentage is null where the mean size is within the margin. Agreement between methods doesn't show that they're right.", "quantities": [{"quantity": "the level above the valence band, in eV", "methods_and_checks": ["DFT, in supercells of 120 to 224 sites, with the screened hybrid HSE06, r²SCAN with 1/ε∞ of exact exchange (DD-r²SCAN), the middle-range hybrid HISS and plain r²SCAN. Each has its own band edges and its own curves, along the line between the two charges' minima. A small v is a vacancy. HSE06's levels passed their lab check, missing 55 measured ones, mostly in Si, Ge and GaN, by 0.13 eV on average (10% of the gap), while HISS's and r²SCAN's failed it. HSE06's differences within a host missed by 0.14 eV, nearly their own mean size, its only three in oxides were about 0.4 eV too shallow, and no gate oxide or silicon nitride was checked."], "members": [{"member": "v_O–v_O", "note": "+3 is never the stable charge. Its own record has further notes. It's outside the gap in r²SCAN.", "HSE06": 0.4, "DD-r²SCAN": 0.97, "HISS": 1.05, "r²SCAN": -0.49}, {"member": "F_O–v_O", "note": "+2 is never the stable charge. Its own record has further notes.", "HSE06": 1.56, "DD-r²SCAN": 2.06, "HISS": 2.2, "r²SCAN": 0.6}, {"member": "Al_Zn–v_O", "note": "+2 is never the stable charge. Its own record has further notes.", "HSE06": 1.86, "DD-r²SCAN": 2.33, "HISS": 2.51, "r²SCAN": 0.9}, {"member": "Si_Zn–v_O", "note": "+3 is never the stable charge. Its own record has further notes.", "HSE06": 1.21, "DD-r²SCAN": 1.74, "HISS": 1.85, "r²SCAN": 0.23}], "agreement": {"margin": 0.03, "all methods": {"on_each_member's_sign": {"agree": 3, "disagree": 1}, "on_each_pair's_order": {"agree": 6, "disagree": 0}}, "DD-r²SCAN against HSE06": {"on_each_member's_sign": {"agree": 4, "disagree": 0}, "on_each_pair's_order": {"agree": 6, "disagree": 0}, "mean_difference": 0.517, "mean_absolute_difference_as_percent_of_the_mean_size": 41.2, "mean_absolute_difference_in_changes_between_members_as_percent_of_their_mean_size": 7.0}, "HISS against HSE06": {"on_each_member's_sign": {"agree": 4, "disagree": 0}, "on_each_pair's_order": {"agree": 6, "disagree": 0}, "mean_difference": 0.645, "mean_absolute_difference_as_percent_of_the_mean_size": 51.3, "mean_absolute_difference_in_changes_between_members_as_percent_of_their_mean_size": 0.8}, "r²SCAN against HSE06": {"on_each_member's_sign": {"agree": 3, "disagree": 1}, "on_each_pair's_order": {"agree": 6, "disagree": 0}, "mean_difference": -0.948, "mean_absolute_difference_as_percent_of_the_mean_size": 75.3, "mean_absolute_difference_in_changes_between_members_as_percent_of_their_mean_size": 5.7}}}, {"quantity": "the mean of the two charges' relaxation energies, in eV", "methods_and_checks": ["DFT, in supercells of 120 to 224 sites, with the screened hybrid HSE06, r²SCAN with 1/ε∞ of exact exchange (DD-r²SCAN), the middle-range hybrid HISS and plain r²SCAN. Each has its own band edges and its own curves, along the line between the two charges' minima. A small v is a vacancy. These missed their lab check: 20 in HSE06, mostly in GaN, were too large by 0.17 eV on average (53% of their mean), as an offset and not a factor, though changes within a host were good to 28%."], "members": [{"member": "v_O–v_O", "note": "+3 is never the stable charge. Its own record has further notes. r²SCAN's rests on an extended curve.", "HSE06": 1.03, "DD-r²SCAN": 1.12, "HISS": 1.21, "r²SCAN": 0.81}, {"member": "F_O–v_O", "note": "+2 is never the stable charge. Its own record has further notes. HSE06's, DD-r²SCAN's, HISS's and r²SCAN's rest on an extended curve.", "HISS": 1.34}, {"member": "Al_Zn–v_O", "note": "+2 is never the stable charge. Its own record has further notes. HSE06's, DD-r²SCAN's, HISS's and r²SCAN's rest on an extended curve.", "HSE06": 1.11, "DD-r²SCAN": 1.18, "HISS": 1.25, "r²SCAN": 1.09}, {"member": "Si_Zn–v_O", "note": "+3 is never the stable charge. Its own record has further notes.", "HSE06": 0.98, "DD-r²SCAN": 1.06, "HISS": 1.15, "r²SCAN": 0.81}]}, {"quantity": "the classical barrier to capturing an electron, in eV, where the level is in the gap and the curves give one under 2.5", "methods_and_checks": ["DFT, in supercells of 120 to 224 sites, with the screened hybrid HSE06, r²SCAN with 1/ε∞ of exact exchange (DD-r²SCAN), the middle-range hybrid HISS and plain r²SCAN. Each has its own band edges and its own curves, along the line between the two charges' minima. A small v is a vacancy. These missed their lab check: half of 16 in HSE06 were 0.12 to 2.3 eV where the measured activation energy is under 0.09, so a high one doesn't show that the real capture is slow."], "members": [{"member": "v_O–v_O", "note": "+3 is never the stable charge. Its own record has further notes. HSE06's is 0.3 to 0.5, by where the extension begins."}, {"member": "F_O–v_O", "note": "+2 is never the stable charge. Its own record has further notes. HSE06's, DD-r²SCAN's, HISS's and r²SCAN's rest on an extended curve.", "HSE06": 0.01, "DD-r²SCAN": 0.0, "HISS": 0.0, "r²SCAN": 0.03}, {"member": "Al_Zn–v_O", "note": "+2 is never the stable charge. Its own record has further notes. HSE06's, DD-r²SCAN's, HISS's and r²SCAN's rest on an extended curve.", "HSE06": 0.02, "DD-r²SCAN": 0.0, "HISS": 0.01}, {"member": "Si_Zn–v_O", "note": "+3 is never the stable charge. Its own record has further notes. HSE06's, DD-r²SCAN's, HISS's and r²SCAN's rest on an extended curve.", "HSE06": 0.07, "r²SCAN": 0.02}]}, {"quantity": "the classical barrier to capturing a hole, in eV, where the level is in the gap and the curves give one under 2.5", "methods_and_checks": ["DFT, in supercells of 120 to 224 sites, with the screened hybrid HSE06, r²SCAN with 1/ε∞ of exact exchange (DD-r²SCAN), the middle-range hybrid HISS and plain r²SCAN. Each has its own band edges and its own curves, along the line between the two charges' minima. A small v is a vacancy. These missed their lab check: half of 16 in HSE06 were 0.12 to 2.3 eV where the measured activation energy is under 0.09, so a high one doesn't show that the real capture is slow."], "members": [{"member": "v_O–v_O", "note": "+3 is never the stable charge. Its own record has further notes.", "DD-r²SCAN": 0.01, "HISS": 0.01}, {"member": "F_O–v_O", "note": "+2 is never the stable charge. Its own record has further notes.", "HSE06": 0.0, "DD-r²SCAN": 0.08, "HISS": 0.09}, {"member": "Al_Zn–v_O", "note": "+2 is never the stable charge. Its own record has further notes.", "HSE06": 0.07, "r²SCAN": 0.01}, {"member": "Si_Zn–v_O", "note": "+3 is never the stable charge. Its own record has further notes.", "HSE06": 0.01}]}]}